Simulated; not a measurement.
{"material": "amorphous SiO₂/largely crystalline HfO₂ with an oxide layer of 75% Rb and 25% Ga", "family": "dipole layers between amorphous silica and largely crystalline hafnia", "design": {"dopant": "Ga", "codopant": "Rb", "share": 75}, "added_cations_1e14_per_cm2": {"Ga": 1.81, "Rb": 5.44}, "method": "Learned potentials made this structure. NEP89 quenched the two films, and PET-MAD relaxed them, and then, with every mass set to 25 u, melted the middle of the stack at 5000 K, held it at 3200 K for 4.5 ps, cooled it to 1400 K in 9 ps and then to 100 K, and relaxed it. r²SCAN at 500 eV (PAW, Γ point, dipole correction) then relaxed it for up to 12 steps, towards 0.12 eV/Å. Atoms tagged 0 stayed where the potentials put them, and those tagged 2 moved as one body. The undoped stacks' and crystalline oxides' values were calculated beforehand in the DFT code, with the same PAW files. A threshold shift is the vacuum step of a blank, which is the same stack with a layer of HfO₂, less this stack's.", "check_against_measurements": "This method missed its check: for six elements, differences between mean shifts were 0.32 V off, where 0.25 was allowed and predicting no change gives 0.44. That supports a large change's direction, and not its size. The other quantities are unchecked. No measured shift was compared for Ga. No measured shift was compared for Rb.", "limits": "There is no silicon channel, gate metal or fixed charge, and the layer was put at the interface by hand. The potentials have no explicit long-range electrostatics. PET-MAD's energies favour large dipoles more than r²SCAN's do, so it probably exaggerates differences between layers. The slab's free faces can set its gap. The melt's height is fixed by an assumed volume for each oxide, which the added thickness mostly repeats.", "note": "This is one small glass. Its step scatters from glass to glass by 0.6 to 1.2 V, depending on the layer, so only the mean of many is a prediction. A state's shares are as the DFT code divides it among the atoms, and another division would give other shares.", "zero_of_the_shifts": "The blank only adds HfO₂ to HfO₂, which should shift nothing, yet its vacuum step lies 0.26 ± 0.05 V from that of the stack with no layer, for an unknown cause. So the zero of these shifts is unsure by about that much, and those from the blank were mostly more negative than the measured ones.", "threshold_shift_of_all_cells_V": {"mean": -1.394, "standard_error": 0.114, "cells": 125, "mean_from_the_stack_with_no_layer": -1.127}, "r2SCAN": {"vacuum_step_hafnia_less_silica_eV": 0.894, "slab_gap_eV": 2.749, "highest_filled_state_shares": {"Si": 0.03, "O": 0.95, "Hf": 0.01, "Rb": 0.02, "Ga": 0.0}, "lowest_empty_state_shares": {"Si": 0.32, "O": 0.64, "Hf": 0.0, "Rb": 0.04, "Ga": 0.0}, "threshold_shift_V": -2.76, "largest_force_left_eV_per_angstrom": 0.141, "dopants": {"Ga": {"effective_coordination_number": 4.8, "oxygen_bond_angstrom": 1.918, "share_of_its_oxygens_on_Si": 0.3, "share_of_its_oxygens_on_Hf": 0.7}, "Rb": {"effective_coordination_number": 3.99, "oxygen_bond_angstrom": 2.872, "share_of_its_oxygens_on_Si": 0.7, "share_of_its_oxygens_on_Hf": 0.45}}, "Si_O_Si_bridges": 43, "oxygens_on_one_Si": 10, "O_O_bonds": 0}, "structure_from_the_learned_potentials": {"cell_angstrom": [10.5, 10.5, 29.0], "elements": "Si O O O O Si O Si O O O O O O O O Si O O O O Si Si O Si Si Si Si O O O O O O O O O Si O O O Si Si O O O Si O Si Si Si Si O O Si O O O O O O O Si Si O O Si Si O Si O O O O O O O Hf O O O O O O Hf Hf Hf Hf Hf Hf Hf O O Hf Hf Hf Hf Hf Hf Hf Hf Hf Hf O O O O O Hf O O O Hf O O Hf O O O O O O O O O O O O O Hf O O Hf O O O O O Hf O O O O O O Rb Rb Ga O O O Rb O Rb O Rb Ga Rb", "tags": "00000110011001011111111110001000100000011011111001110100100101001111111022111212111212111222212111111221221221112122111222122212221122221112211211111111111111", "positions_angstrom": [[9.438, 1.567, 7.235], [3.667, 6.087, 7.394], [10.252, 8.343, 5.614], [7.912, 2.169, 7.388], [0.241, 3.894, 8.516], [10.231, 0.02, 16.621], [2.809, 2.374, 16.154], [0.986, 3.529, 7.142], [6.335, 0.138, 7.149], [3.906, 5.93, 11.731], [6.536, 10.092, 10.078], [3.45, 8.221, 8.917], [4.907, 9.695, 5.257], [8.063, 1.544, 10.937], [9.073, 8.654, 8.114], [10.008, 3.002, 12.299], [10.354, 4.631, 12.416], [5.433, 1.575, 11.562], [0.319, 5.036, 10.863], [4.043, 0.253, 15.096], [2.557, 7.903, 16.411], [5.175, 6.497, 11.037], [5.84, 2.267, 13.008], [0.846, 5.012, 13.543], [9.837, 4.81, 9.575], [6.342, 1.71, 7.504], [2.511, 9.424, 8.327], [1.383, 8.343, 5.818], [6.884, 0.3, 17.899], [2.467, 2.821, 7.265], [5.47, 8.047, 7.198], [5.261, 2.635, 6.688], [8.434, 4.22, 10.25], [9.355, 0.16, 6.454], [1.267, 4.969, 6.468], [10.402, 2.577, 6.379], [9.43, 6.233, 8.854], [3.481, 10.419, 5.669], [10.253, 1.352, 8.629], [1.851, 10.391, 9.432], [5.262, 6.429, 9.379], [2.72, 5.62, 6.148], [4.181, 1.849, 15.484], [6.554, 5.731, 11.422], [6.027, 1.934, 9.093], [5.506, 8.085, 11.395], [9.398, 1.568, 11.901], [7.583, 8.795, 5.869], [6.082, 9.27, 6.334], [6.552, 1.174, 10.419], [6.888, 8.854, 11.081], [9.267, 7.826, 9.43], [2.229, 6.995, 5.384], [10.31, 9.007, 10.049], [9.071, 9.065, 6.525], [2.196, 9.582, 5.099], [9.107, 0.782, 13.268], [1.453, 8.596, 7.424], [3.56, 4.339, 5.481], [7.992, 7.862, 10.412], [3.37, 10.364, 7.309], [0.847, 0.338, 17.863], [4.518, 7.212, 8.206], [3.714, 2.834, 6.168], [6.664, 1.169, 13.833], [8.827, 5.243, 12.627], [7.746, 10.469, 13.691], [7.647, 4.633, 11.677], [0.126, 0.83, 11.128], [0.248, 0.096, 9.704], [4.546, 2.624, 13.925], [3.457, 1.497, 5.238], [0.426, 9.727, 21.875], [3.93, 1.954, 22.083], [7.439, 8.36, 18.417], [2.192, 0.644, 19.937], [7.506, 3.026, 18.323], [7.428, 0.481, 23.463], [5.738, 3.31, 20.188], [7.424, 9.727, 21.876], [3.875, 0.471, 17.944], [5.715, 5.798, 20.04], [3.953, 3.096, 18.427], [5.676, 6.888, 23.894], [7.459, 4.593, 19.739], [3.928, 0.48, 23.462], [3.905, 9.337, 16.571], [7.392, 9.936, 19.753], [2.189, 7.192, 18.436], [2.177, 8.318, 22.359], [9.177, 3.072, 22.379], [9.175, 4.446, 23.848], [2.178, 1.631, 23.899], [9.241, 7.248, 18.64], [5.677, 8.318, 22.359], [0.476, 9.905, 19.744], [2.222, 1.99, 18.357], [5.71, 1.963, 18.414], [5.699, 7.174, 18.582], [3.947, 4.632, 19.745], [3.907, 9.962, 19.838], [7.426, 5.738, 23.473], [3.926, 5.738, 23.473], [5.695, 8.547, 20.223], [9.176, 6.887, 23.894], [5.675, 9.692, 23.826], [9.256, 9.214, 17.014], [2.175, 4.446, 23.848], [5.678, 3.07, 22.38], [0.504, 8.321, 18.523], [7.448, 5.919, 18.098], [2.149, 3.297, 20.168], [0.426, 5.737, 23.472], [4.021, 5.955, 18.11], [3.925, 4.478, 21.894], [0.428, 0.481, 23.462], [9.172, 0.568, 19.609], [2.216, 8.578, 20.247], [9.275, 1.371, 16.763], [0.426, 4.479, 21.892], [5.676, 4.446, 23.847], [7.427, 4.48, 21.893], [3.932, 8.46, 18.478], [0.427, 1.956, 22.083], [9.18, 9.69, 23.827], [2.176, 6.887, 23.892], [5.635, 0.62, 20.018], [3.927, 7.202, 22.077], [0.426, 7.201, 22.075], [9.177, 8.317, 22.359], [9.205, 3.325, 20.204], [0.425, 3.044, 18.258], [2.179, 3.07, 22.379], [9.178, 1.63, 23.901], [7.426, 7.201, 22.076], [7.429, 1.956, 22.084], [5.482, 2.235, 16.358], [0.369, 5.928, 18.035], [0.439, 4.592, 19.691], [5.68, 1.63, 23.901], [2.178, 9.693, 23.827], [2.178, 5.781, 19.907], [9.167, 8.601, 20.242], [3.922, 9.726, 21.874], [7.456, 9.51, 12.412], [0.029, 7.684, 14.892], [0.473, 2.61, 15.005], [9.21, 2.11, 18.521], [7.755, 9.538, 14.937], [9.203, 5.832, 20.035], [5.676, 8.442, 16.551], [2.965, 3.778, 10.466], [0.519, 10.325, 15.27], [7.633, 3.872, 15.766], [6.869, 3.48, 12.577], [3.319, 5.408, 14.784], [7.354, 9.445, 16.724], [3.102, 9.858, 12.574]]}, "structure_after_r2SCAN": {"cell_angstrom": [10.5, 10.5, 29.0], "elements": "Si O O O O Si O Si O O O O O O O O Si O O O O Si Si O Si Si Si Si O O O O O O O O O Si O O O Si Si O O O Si O Si Si Si Si O O Si O O O O O O O Si Si O O Si Si O Si O O O O O O O Hf O O O O O O Hf Hf Hf Hf Hf Hf Hf O O Hf Hf Hf Hf Hf Hf Hf Hf Hf Hf O O O O O Hf O O O Hf O O Hf O O O O O O O O O O O O O Hf O O Hf O O O O O Hf O O O O O O Rb Rb Ga O O O Rb O Rb O Rb Ga Rb", "tags": "00000110011001011111111110001000100000011011111001110100100101001111111022111212111212111222212111111221221221112122111222122212221122221112211211111111111111", "positions_angstrom": [[9.438, 1.567, 7.235], [3.667, 6.087, 7.394], [10.252, 8.343, 5.614], [7.912, 2.169, 7.388], [0.241, 3.894, 8.516], [11.278, -0.267, 16.559], [3.635, 1.942, 16.348], [0.986, 3.529, 7.142], [6.335, 0.138, 7.149], [3.837, 6.064, 11.619], [6.7, 10.002, 10.12], [3.45, 8.221, 8.917], [4.907, 9.695, 5.257], [8.221, 1.453, 10.933], [9.073, 8.654, 8.114], [9.967, 2.98, 12.41], [10.367, 4.6, 12.448], [5.653, 1.455, 11.641], [0.328, 4.98, 10.88], [4.952, -0.141, 15.224], [3.647, 7.509, 16.481], [5.196, 6.491, 11.007], [6.185, 2.112, 13.053], [0.938, 4.87, 13.537], [9.851, 4.806, 9.583], [6.342, 1.71, 7.504], [2.511, 9.424, 8.327], [1.383, 8.343, 5.818], [7.904, -0.085, 17.95], [2.467, 2.821, 7.265], [5.47, 8.047, 7.198], [5.261, 2.635, 6.688], [8.45, 4.207, 10.235], [9.355, 0.16, 6.454], [1.267, 4.969, 6.468], [10.402, 2.577, 6.379], [9.43, 6.233, 8.854], [3.481, 10.419, 5.669], [10.253, 1.352, 8.629], [1.875, 10.408, 9.394], [5.331, 6.473, 9.353], [2.72, 5.62, 6.148], [4.993, 1.444, 15.63], [6.481, 5.586, 11.418], [6.101, 1.845, 9.122], [5.63, 8.022, 11.455], [9.557, 1.521, 11.898], [7.583, 8.795, 5.869], [6.082, 9.27, 6.334], [6.697, 1.087, 10.434], [7.014, 8.779, 11.158], [9.304, 7.829, 9.432], [2.229, 6.995, 5.384], [10.299, 9.072, 10.048], [9.071, 9.065, 6.525], [2.196, 9.582, 5.099], [9.52, 0.519, 13.153], [1.453, 8.596, 7.424], [3.56, 4.339, 5.481], [8.076, 7.767, 10.456], [3.37, 10.364, 7.309], [1.862, -0.064, 17.857], [4.518, 7.212, 8.206], [3.714, 2.834, 6.168], [7.195, 1.118, 13.783], [8.868, 5.28, 12.59], [8.153, 10.308, 13.705], [7.692, 4.616, 11.676], [0.328, 0.991, 11.05], [0.297, 0.136, 9.7], [4.985, 2.332, 14.108], [3.457, 1.497, 5.238], [1.501, 9.299, 21.935], [5.006, 1.525, 22.143], [8.568, 7.992, 18.45], [3.22, 0.204, 19.984], [8.536, 2.618, 18.344], [8.504, 0.053, 23.524], [6.799, 2.888, 20.233], [8.5, 9.298, 21.936], [4.95, 0.086, 18.019], [6.795, 5.382, 20.1], [4.975, 2.722, 18.496], [6.752, 6.459, 23.954], [8.516, 4.153, 19.811], [5.004, 0.051, 23.522], [5.01, 8.902, 16.675], [8.447, 9.539, 19.818], [3.237, 6.821, 18.587], [3.252, 7.89, 22.419], [10.253, 2.643, 22.439], [10.251, 4.017, 23.908], [3.254, 1.203, 23.959], [10.292, 6.776, 18.769], [6.753, 7.889, 22.419], [1.503, 9.486, 19.768], [3.231, 1.587, 18.43], [6.722, 1.564, 18.464], [6.798, 6.782, 18.666], [5.016, 4.231, 19.83], [4.963, 9.586, 19.915], [8.502, 5.309, 23.534], [5.002, 5.31, 23.533], [6.803, 8.136, 20.27], [10.252, 6.458, 23.954], [6.751, 9.264, 23.886], [10.273, 8.935, 16.806], [3.25, 4.017, 23.908], [6.754, 2.641, 22.44], [1.509, 7.936, 18.5], [8.548, 5.523, 18.202], [3.206, 2.882, 20.248], [1.502, 5.309, 23.532], [5.089, 5.586, 18.208], [5.0, 4.049, 21.954], [1.503, 0.053, 23.522], [10.221, 0.154, 19.593], [3.244, 8.148, 20.281], [10.37, 1.11, 16.728], [1.501, 4.051, 21.953], [6.752, 4.018, 23.908], [8.503, 4.051, 21.953], [5.005, 8.079, 18.572], [1.503, 1.528, 22.144], [10.255, 9.262, 23.887], [3.251, 6.459, 23.952], [6.686, 0.223, 20.084], [5.003, 6.773, 22.137], [1.502, 6.772, 22.136], [10.253, 7.888, 22.419], [10.251, 2.886, 20.251], [1.466, 2.65, 18.351], [3.254, 2.642, 22.439], [10.254, 1.201, 23.961], [8.502, 6.772, 22.136], [8.504, 1.527, 22.145], [6.347, 1.903, 16.382], [1.453, 5.514, 18.148], [1.513, 4.161, 19.79], [6.755, 1.202, 23.961], [3.254, 9.264, 23.888], [3.251, 5.377, 19.995], [10.243, 8.187, 20.307], [4.998, 9.298, 21.934], [7.615, 9.361, 12.504], [1.13, 7.184, 15.188], [1.497, 2.248, 14.717], [10.255, 1.73, 18.539], [8.292, 9.494, 15.002], [10.273, 5.394, 20.153], [6.754, 7.96, 16.642], [2.918, 3.69, 11.056], [1.558, 10.063, 15.183], [8.665, 3.257, 15.693], [7.028, 3.428, 12.592], [4.416, 4.816, 15.676], [8.403, 9.076, 16.771], [3.33, 9.234, 13.188]]}, "run_times": ["melt and quench of 2 cells with the learned potential PET-MAD, 64 runs (158 atoms): 2,617 to 5,335 s each on 4 vCPUs (AMD EPYC, Intel Xeon).", "r²SCAN relaxation, 125 runs (158 atoms): 124 to 1,173 s each on 16 vCPUs (AMD EPYC, Intel Xeon).", "HSE06 single point, 4 runs (158 atoms): 615 to 832 s each on 16 vCPUs (Intel Xeon)."]}